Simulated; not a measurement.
{"formula": "SiO2", "space_group": "Pnnm", "property": "orbital make-up of the electronic states", "method": {"name": "r²SCAN, with Löwdin's projections of the states", "program": "our DFT code", "known_error": "In our tests on 61 crystals, our DFT code and VASP agreed within 0.05 eV on a centre and 1 point on a share nine times in ten, but another choice of orbitals often changes a share by 10 to 60% of itself, and typically moves a centre by 0.1 eV, or by 0.3 for an early metal's d and 0.7 for a metal's p."}, "notes": ["Our DFT code projects the states on free atoms' orbitals, made orthogonal by Löwdin's method, and our own script averages over energy, so counts and shares are approximate.", "A shell's centre is the mean energy of the middle 80% of its filled states, over all its element's atoms, and its marks are the means around their 10% and 90% points. Its count includes its share of the bonds, so a formally empty shell has one too.", "What a shell has below the lowest energy that is counted, as in the 2s bands of N, O and F, is left out, so its count can be short.", "Energies are from the valence-band top, and states are counted down to −12 eV. A shell may have gaps between its marks, so its centre is a mean and needn't be a level. Weight in a distant band can pull a mark far out, and the centre too.", "The shares of the highest filled and the lowest empty state are means over any states that are degenerate with them. Those within 0.3 eV can differ, since a flatter band nearby can outweigh that state.", "The remaining notes are on the crystal's structure and ground state.", "The gap in r²SCAN is typically 20 to 30% too narrow, by our tests."], "caution": "Some of these results are doubtful; see the notes after them.", "values": {"filled_shells": {"Si 3p": {"electrons_per_atom": 0.9, "centre_eV": -4.61, "lower_mark_eV": -6.8, "upper_mark_eV": -1.8}, "O 2p": {"electrons_per_atom": 5.2, "centre_eV": -2.73, "lower_mark_eV": -6.8, "upper_mark_eV": -0.5}}, "shares_within_0.3_eV_of_the_valence_band_top_percent": {"O 2p": 99, "the rest": 1}, "shares_within_0.3_eV_of_the_conduction_band_bottom_percent": {"Si 3p": 6, "O 2p": 2, "the rest": 91}, "shares_of_the_highest_filled_state_percent": {"O 2p": 99, "the rest": 1}, "shares_of_the_lowest_empty_state_percent": {"O 2p": 2, "the rest": 98}}, "structure": {"cell": {"a": 4.968, "b": 8.809, "c": 8.595}, "sites": [["Si", "8h", 0.0595, 0.1722, 0.1833], ["O", "4e", 0, 0, 0.2363], ["O", "4g", 0.0016, 0.1908, 0], ["O", "8h", 0.1307, 0.713, 0.2796]], "relaxed_in": "r²SCAN", "starting_structure": "a calculated one from the Alexandria database"}, "ground_state": {"method": "r²SCAN", "program": "our DFT code", "energy_above_hull_meV_per_atom": 10, "magnetic_order": "none"}, "notes_on_the_results": {"notes": ["The rest of the states lies in shells that aren't named, such as most elements' outer s, or in no orbital, as between the atoms. At the conduction-band bottom it is so large that the named shells are a poor description.", "The remaining notes are on the crystal's structure and ground state.", "The crystal lies 10 meV per atom above another structure of this formula, a measured one (COD 9005017) in space group P3_221."]}, "run_times": {"this_property": ["Our DFT code, r²SCAN single point with density of states (24 atoms, 45 k-points, 539-point k-mesh for the density of states): 31 s on 16 vCPUs (Intel Xeon)."]}}